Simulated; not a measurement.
{"formula": "CdGeAs2", "space_group": "I-42d", "property": "the electronic permittivity and Born charges in a chosen functional, on the same structure", "method": {"name": "the electrons' response, starting from the crystal as relaxed in r²SCAN+rVV10", "program": "our DFT code", "settings": {"functional": "r2scan"}, "as_run": ["Our DFT code calculated the response to a field by perturbation theory in r²SCAN, on the structure from r²SCAN+rVV10."], "in_general": "Perturbation theory in the chosen functional, with no U, gives the electrons' response to a uniform field, with local fields and exchange and correlation. The structure and magnetic order stay the ground state's, so a difference between functionals is the electrons' alone. Against about 20 crystals' measurements, the mean permittivity in PBEsol was typically 10% high, in r²SCAN 4% high and in HSE06 2% off, more at narrow gaps. Our DFT code, or in a repeat VASP, gives the permittivity and the Born charges, and our own scripts impose the crystal's symmetry and the charges' sum rule, and take square roots for the indices."}, "notes": ["Our DFT code calculated the response to a field by perturbation theory in r²SCAN, on the structure from r²SCAN+rVV10."], "values": {"electronic_permittivity_in_r²SCAN": null, "refractive_index_in_r²SCAN": null, "birefringence_in_r²SCAN": null}, "structure": {"cell": {"a": 5.956, "c": 11.243}, "sites": [["Cd", "4a", 0, 0, 0], ["Ge", "4b", 0, 0, 0.5], ["As", "8d", 0.2784, 0.25, 0.125]], "relaxed_in": "r²SCAN+rVV10", "starting_structure": "a calculated one from the Materials Project"}, "notes_on_the_results": {"notes": ["This tool's values are printed only as calculated, and are too unsure to count as results. The response to a field didn't converge with the k-points. Our DFT code puts the error of ε∞ at 23. In r²SCAN the least direct gap is under 0.3 eV, which is the limit that we set for relying on the response to a field.", "Electronic permittivity ε∞, with the ions held: 14.10 in the plane of a and b and 15.60 along c, with a mean of 14.60. Well below the gap and above the vibrations, the mean gives a refractive index of 3.821, and the birefringence is 0.195, with the higher index for a field along c.", "Born charges in e, as means over directions: Cd +2.17 (principal values +1.87, +2.32 and +2.32), Ge +2.00, As −2.09."]}, "run_times": {"this_calculation": ["Our DFT code, r²SCAN single point (8 atoms, 200 k-points): 19 s on 4 vCPUs (Intel Xeon).", "Our DFT code, r²SCAN DFPT permittivity and Born charges with their ground state (8 atoms, 200 k-points, 800-point k-mesh for the field's response in a reduced basis): 3.2 min on 16 vCPUs (AMD EPYC).", "Our DFT code, r²SCAN DFPT permittivity and Born charges with their ground state (8 atoms, 800 k-points, 1,920-point k-mesh for the field's response in a reduced basis): 15 min on 32 vCPUs (Intel Xeon).", "Together these used 8.6 vCPU-hours."]}}